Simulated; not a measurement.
{"material": "amorphous SiO₂/largely crystalline HfO₂ with an oxide layer of 75% Pr and 25% Sc", "family": "dipole layers between amorphous silica and largely crystalline hafnia", "design": {"dopant": "Pr", "codopant": "Sc", "share": 25}, "added_cations_1e14_per_cm2": {"Pr": 5.44, "Sc": 1.81}, "method": "Learned potentials made this structure. NEP89 quenched the two films, and PET-MAD relaxed them, and then, with every mass set to 25 u, melted the middle of the stack at 5000 K, held it at 3200 K for 4.5 ps, cooled it to 1400 K in 9 ps and then to 100 K, and relaxed it. r²SCAN in our DFT code at 500 eV (PAW, Γ point, dipole correction) then relaxed it for up to 12 steps, towards 0.12 eV/Å. Atoms tagged 0 stayed where the potentials put them, and those tagged 2 moved as one body. The undoped stacks' and crystalline oxides' values were calculated beforehand in our DFT code, with the same PAW files. A threshold shift is the vacuum step of a blank, which is the same stack with a layer of HfO₂, less this stack's. The learned potential is poor for open 4f shells, so it melted La in place of Pr, and only the DFT relaxation tells the two apart. There Pr is trivalent, with its 4f electrons held in the core, so their levels are left out of the gap.", "check_against_measurements": "This method missed its check: for six elements, differences between mean shifts were 0.32 V off, where 0.25 was allowed and predicting no change gives 0.44. That supports a large change's direction, and not its size. The other quantities are unchecked. No measured shift was compared for Pr. Measured with Sc alone, in other stacks: −0.05 V for a whole film of its oxide, with fixed charge taken out (Adachi et al., ECS Transactions 11(4), 157, 2007).", "limits": "There is no silicon channel, gate metal or fixed charge, and the layer was put at the interface by hand. The potentials have no explicit long-range electrostatics. PET-MAD's energies favour large dipoles more than r²SCAN's do, so it probably exaggerates differences between layers. The slab's free faces can set its gap. The melt's height is fixed by an assumed volume for each oxide, which the added thickness mostly repeats.", "note": "This is one small glass. Its step scatters from glass to glass by 0.6 to 1.2 V, depending on the layer, so only the mean of many is a prediction. A state's shares are as our DFT code divides it among the atoms, and another division would give other shares.", "caution": "Some of these results are doubtful; see the notes after them.", "zero_of_the_shifts": "The blank only adds HfO₂ to HfO₂, which should shift nothing, yet its vacuum step lies 0.26 ± 0.05 V from that of the stack with no layer, for an unknown cause. So the zero of these shifts is unsure by about that much, and those from the blank were mostly more negative than the measured ones.", "threshold_shift_of_all_cells_V": {"mean": -0.651, "standard_error": 0.072, "cells": 128, "mean_from_the_stack_with_no_layer": -0.387}, "r2SCAN": {"vacuum_step_hafnia_less_silica_eV": -1.143, "slab_gap_eV": 4.514, "highest_filled_state_shares": {"O": 0.96, "Si": 0.0, "Hf": 0.04, "Pr": 0.0, "Sc": 0.0}, "lowest_empty_state_shares": {"O": 0.5, "Si": 0.0, "Hf": 0.32, "Pr": 0.15, "Sc": 0.03}, "threshold_shift_V": -0.714, "largest_force_left_eV_per_angstrom": 0.09, "dopants": {"Pr": {"effective_coordination_number": 5.35, "oxygen_bond_angstrom": 2.431, "share_of_its_oxygens_on_Si": 0.24, "share_of_its_oxygens_on_Hf": 0.76}, "Sc": {"effective_coordination_number": 4.81, "oxygen_bond_angstrom": 2.051, "share_of_its_oxygens_on_Si": 0.2, "share_of_its_oxygens_on_Hf": 0.7}}, "Si_O_Si_bridges": 44, "oxygens_on_one_Si": 8, "O_O_bonds": 0}, "structure_from_the_learned_potentials": {"cell_angstrom": [10.5, 10.5, 30.0], "elements": "O O Si O Si O O O O O Si Si O O O O O O O Si O O Si O O O O O Si O O O O Si O Si O Si O O Si O O O Si O O O Si O Si Si Si Si Si O O O O O O O O O Si Si Si Si O Si O Si Hf O O O Hf Hf O O O O O O Hf Hf O O O O O O O O O O O O O O O Hf Hf O O Hf Hf O O Hf Hf O O O Hf O O Hf Hf Hf O Hf O O O O O Hf O O Hf Hf O Hf O O O O Hf Hf O O Hf Hf Pr O Pr O Pr O O O O Sc Pr Pr O O Pr O Sc O O O", "tags": "00010011011110000011101100110101000001010110010010111111110011111000000011221221212122212111122122222211211112222122112211212112221121111212111211111111111111111111", "positions_angstrom": [[3.497, 2.172, 6.586], [4.709, 10.22, 8.913], [0.591, 2.062, 8.948], [7.439, 2.584, 9.531], [2.102, 1.363, 6.596], [1.678, 7.81, 5.488], [0.836, 1.903, 10.55], [2.553, 3.284, 11.861], [9.574, 1.588, 8.604], [8.45, 0.649, 10.934], [6.782, 3.943, 10.038], [0.203, 6.351, 12.195], [5.035, 2.491, 13.487], [1.025, 2.388, 5.931], [9.637, 4.157, 6.679], [4.038, 8.484, 6.14], [7.383, 0.137, 8.555], [5.687, 0.768, 6.746], [4.724, 7.774, 11.087], [5.488, 3.896, 12.873], [0.102, 6.166, 10.577], [10.448, 8.305, 9.221], [4.666, 1.01, 9.927], [7.909, 4.783, 10.822], [1.365, 6.654, 7.869], [8.922, 6.267, 8.3], [8.357, 7.336, 10.574], [2.323, 7.885, 10.142], [2.509, 8.99, 6.246], [6.671, 6.763, 12.409], [2.26, 10.498, 5.721], [3.272, 1.046, 10.694], [4.19, 7.248, 8.517], [8.236, 1.189, 9.423], [9.948, 6.637, 5.953], [6.011, 10.142, 7.887], [7.526, 5.428, 6.259], [3.724, 7.076, 10.067], [5.747, 3.474, 6.661], [5.234, 8.726, 13.566], [4.978, 2.168, 7.2], [10.23, 5.505, 15.119], [1.587, 5.585, 12.633], [4.911, 2.234, 8.844], [9.001, 5.64, 6.808], [4.185, 4.986, 12.999], [5.216, 6.1, 6.621], [1.629, 1.094, 8.145], [2.111, 1.748, 11.57], [0.963, 3.523, 8.308], [2.911, 4.845, 11.975], [9.573, 6.996, 9.577], [5.827, 8.176, 12.188], [1.872, 0.135, 14.436], [7.933, 6.164, 11.604], [5.656, 3.794, 11.208], [2.074, 9.004, 14.478], [1.842, 0.848, 12.898], [6.573, 4.87, 8.714], [2.074, 9.091, 7.799], [8.034, 9.941, 16.589], [5.817, 0.956, 11.071], [9.165, 5.823, 12.66], [0.422, 0.456, 15.146], [7.111, 0.253, 11.788], [6.244, 4.941, 7.107], [4.938, 7.596, 7.149], [1.471, 7.997, 8.794], [6.199, 8.6, 7.421], [1.042, 6.544, 6.27], [1.518, 5.007, 5.986], [0.704, 3.779, 6.706], [10.022, 9.475, 20.323], [1.613, 2.825, 19.528], [6.375, 6.587, 22.697], [9.875, 4.064, 22.507], [6.298, 4.157, 20.346], [8.124, 5.471, 22.989], [8.12, 9.35, 24.443], [8.133, 10.177, 20.858], [6.375, 4.062, 22.505], [8.091, 4.906, 20.804], [2.874, 6.586, 22.698], [1.164, 8.105, 20.759], [4.624, 5.472, 22.989], [1.123, 0.224, 22.975], [8.127, 6.912, 24.509], [6.298, 0.11, 18.756], [9.874, 1.343, 22.689], [4.63, 0.127, 20.846], [9.876, 7.895, 19.028], [8.016, 4.699, 16.452], [9.494, 2.509, 17.525], [4.622, 9.351, 24.446], [4.624, 6.911, 24.512], [1.194, 5.284, 20.785], [6.371, 9.315, 22.493], [4.622, 4.098, 24.458], [9.874, 6.589, 22.687], [4.622, 1.656, 24.503], [9.874, 9.318, 22.491], [6.375, 8.061, 24.079], [4.689, 6.826, 18.971], [3.084, 0.224, 18.744], [2.874, 9.312, 22.492], [10.121, 4.263, 16.708], [6.282, 3.737, 17.09], [1.439, 3.4, 16.523], [2.719, 7.846, 18.774], [1.123, 5.472, 22.988], [9.874, 8.059, 24.074], [1.125, 4.098, 24.46], [1.124, 1.655, 24.506], [6.971, 2.7, 19.0], [2.874, 8.061, 24.08], [2.873, 1.338, 22.687], [4.536, 8.169, 20.486], [4.701, 1.361, 19.068], [9.874, 2.805, 24.087], [6.374, 2.804, 24.085], [1.148, 0.098, 20.836], [8.017, 1.008, 17.847], [8.123, 4.097, 24.461], [6.812, 1.906, 16.388], [2.872, 4.062, 22.504], [5.277, 7.482, 17.191], [4.957, 4.681, 15.964], [4.622, 0.222, 22.973], [1.119, 6.91, 24.509], [6.374, 1.339, 22.691], [1.085, 7.263, 14.955], [2.91, 4.059, 20.341], [8.124, 1.656, 24.507], [2.829, 9.319, 20.313], [4.573, 2.837, 20.417], [4.651, 5.391, 20.827], [7.501, 7.291, 15.159], [1.122, 9.35, 24.445], [1.085, 6.766, 19.295], [8.124, 0.225, 22.974], [10.242, 8.12, 16.026], [3.027, 5.298, 18.684], [6.29, 9.327, 20.404], [2.874, 2.804, 24.083], [9.933, 3.559, 20.152], [10.377, 5.256, 18.36], [1.274, 1.232, 17.486], [6.882, 9.18, 11.526], [9.085, 9.572, 14.609], [7.328, 0.47, 13.362], [2.591, 6.208, 15.801], [4.348, 2.73, 17.612], [6.755, 4.505, 13.66], [8.187, 5.578, 14.583], [4.885, 6.872, 15.082], [8.0, 7.59, 17.458], [5.979, 5.143, 18.605], [6.745, 7.704, 19.408], [5.356, 0.793, 14.795], [3.036, 0.794, 15.351], [3.127, 4.434, 16.808], [0.223, 7.691, 13.08], [9.749, 0.276, 18.759], [3.357, 5.564, 10.573]]}, "structure_after_r2SCAN": {"cell_angstrom": [10.5, 10.5, 30.0], "elements": "O O Si O Si O O O O O Si Si O O O O O O O Si O O Si O O O O O Si O O O O Si O Si O Si O O Si O O O Si O O O Si O Si Si Si Si Si O O O O O O O O O Si Si Si Si O Si O Si Hf O O O Hf Hf O O O O O O Hf Hf O O O O O O O O O O O O O O O Hf Hf O O Hf Hf O O Hf Hf O O O Hf O O Hf Hf Hf O Hf O O O O O Hf O O Hf Hf O Hf O O O O Hf Hf O O Hf Hf Pr O Pr O Pr O O O O Sc Pr Pr O O Pr O Sc O O O", "tags": "00010011011110000011101100110101000001010110010010111111110011111000000011221221212122212111122122222211211112222122112211212112221121111212111211111111111111111111", "positions_angstrom": [[3.497, 2.172, 6.586], [4.709, 10.22, 8.913], [0.591, 2.062, 8.948], [7.439, 2.582, 9.506], [2.102, 1.363, 6.596], [1.678, 7.81, 5.488], [0.842, 1.926, 10.544], [2.534, 3.326, 11.87], [9.574, 1.588, 8.604], [8.476, 0.672, 10.931], [6.781, 3.932, 10.024], [0.225, 6.379, 12.126], [5.094, 2.516, 13.491], [1.025, 2.388, 5.931], [9.637, 4.157, 6.679], [4.038, 8.484, 6.14], [7.383, 0.137, 8.555], [5.687, 0.768, 6.746], [4.712, 7.809, 11.072], [5.534, 3.902, 12.842], [0.136, 6.149, 10.517], [10.448, 8.305, 9.221], [4.682, 1.014, 9.927], [7.913, 4.772, 10.794], [1.365, 6.654, 7.869], [8.922, 6.267, 8.3], [8.37, 7.33, 10.554], [2.321, 7.884, 10.141], [2.509, 8.99, 6.246], [6.667, 6.794, 12.357], [2.26, 10.498, 5.721], [3.292, 1.092, 10.686], [4.19, 7.248, 8.517], [8.236, 1.189, 9.423], [9.948, 6.637, 5.953], [6.011, 10.142, 7.887], [7.526, 5.428, 6.259], [3.724, 7.086, 10.06], [5.747, 3.474, 6.661], [5.302, 8.819, 13.492], [4.978, 2.168, 7.2], [10.382, 5.475, 14.882], [1.647, 5.685, 12.597], [4.911, 2.234, 8.844], [9.001, 5.64, 6.808], [4.234, 4.999, 12.976], [5.216, 6.1, 6.621], [1.629, 1.094, 8.145], [2.125, 1.786, 11.553], [0.963, 3.523, 8.308], [2.95, 4.871, 11.962], [9.584, 6.992, 9.562], [5.857, 8.221, 12.117], [1.953, 0.087, 14.341], [7.927, 6.154, 11.568], [5.643, 3.779, 11.174], [2.179, 8.966, 14.279], [1.87, 0.867, 12.857], [6.573, 4.87, 8.714], [2.074, 9.091, 7.799], [8.172, 9.89, 16.503], [5.839, 0.962, 11.067], [9.204, 5.816, 12.564], [0.514, 0.372, 15.084], [7.138, 0.246, 11.763], [6.244, 4.941, 7.107], [4.938, 7.596, 7.149], [1.471, 7.997, 8.794], [6.199, 8.6, 7.421], [1.042, 6.544, 6.27], [1.518, 5.007, 5.986], [0.704, 3.779, 6.706], [10.209, 9.585, 20.071], [1.83, 2.939, 19.274], [6.562, 6.732, 22.43], [10.062, 4.209, 22.24], [6.498, 4.27, 20.098], [8.312, 5.616, 22.722], [8.308, 9.495, 24.176], [8.319, 10.348, 20.561], [6.562, 4.207, 22.238], [8.277, 5.054, 20.538], [3.062, 6.731, 22.432], [1.354, 8.221, 20.505], [4.812, 5.617, 22.722], [1.31, 0.369, 22.708], [8.315, 7.056, 24.242], [6.438, 0.222, 18.506], [10.061, 1.488, 22.422], [4.804, 0.254, 20.596], [10.027, 7.973, 18.833], [8.21, 4.802, 16.336], [9.677, 2.619, 17.432], [4.809, 9.496, 24.18], [4.812, 7.056, 24.245], [1.372, 5.412, 20.514], [6.559, 9.46, 22.226], [4.81, 4.242, 24.191], [10.062, 6.734, 22.42], [4.81, 1.801, 24.237], [10.062, 9.462, 22.224], [6.563, 8.206, 23.812], [4.865, 6.924, 18.758], [3.259, 0.31, 18.496], [3.062, 9.457, 22.226], [10.325, 4.29, 16.505], [6.486, 3.786, 16.9], [1.628, 3.444, 16.294], [2.901, 7.937, 18.525], [1.311, 5.617, 22.721], [10.062, 8.204, 23.807], [1.312, 4.243, 24.193], [1.311, 1.8, 24.239], [7.166, 2.785, 18.805], [3.062, 8.206, 23.813], [3.061, 1.483, 22.42], [4.716, 8.304, 20.234], [4.857, 1.456, 18.85], [10.062, 2.95, 23.82], [6.561, 2.949, 23.818], [1.331, 0.218, 20.573], [8.206, 1.03, 17.667], [8.31, 4.242, 24.194], [7.079, 1.956, 16.191], [3.06, 4.207, 22.237], [5.477, 7.603, 17.008], [5.194, 4.776, 15.785], [4.81, 0.367, 22.706], [1.307, 7.055, 24.242], [6.561, 1.484, 22.424], [1.22, 7.232, 14.779], [3.094, 4.188, 20.087], [8.311, 1.8, 24.24], [3.006, 9.43, 20.055], [4.746, 2.978, 20.144], [4.844, 5.526, 20.568], [7.716, 7.347, 14.961], [1.31, 9.495, 24.179], [1.252, 6.894, 19.037], [8.311, 0.37, 22.707], [10.42, 8.014, 15.941], [3.257, 5.376, 18.413], [6.476, 9.443, 20.146], [3.061, 2.949, 23.816], [10.134, 3.724, 19.87], [10.561, 5.366, 18.105], [1.444, 1.295, 17.28], [6.91, 9.191, 11.413], [9.158, 9.46, 14.507], [7.381, 0.405, 13.338], [2.778, 6.226, 15.59], [4.572, 2.754, 17.311], [6.858, 4.522, 13.516], [8.314, 5.576, 14.456], [5.011, 6.949, 14.946], [8.212, 7.483, 17.312], [6.195, 5.247, 18.36], [6.944, 7.803, 19.226], [5.474, 0.801, 14.8], [3.122, 0.718, 15.275], [3.337, 4.459, 16.559], [0.19, 7.743, 12.975], [10.004, 0.314, 18.465], [3.39, 5.567, 10.551]]}, "notes_on_the_results": {"known_limit": "Where our DFT code holds a lanthanide's 4f shell in the core, it uses pslibrary's PAW files with an added f projector. That projector was set by agreement with VASP, so a repeat in VASP isn't wholly independent. "}, "run_times": ["melt and quench of 2 cells with the learned potential PET-MAD, 64 runs (164 atoms): 2,229 to 6,141 s each on 4 vCPUs (AMD EPYC, Intel Xeon).", "r²SCAN relaxation in our DFT code, 128 runs (164 atoms): 141 to 1,591 s each on 16 vCPUs (AMD EPYC, Intel Xeon).", "HSE06 single point in our DFT code, 4 runs (164 atoms): 401 to 1,098 s each on 16 vCPUs (AMD EPYC, Intel Xeon)."]}